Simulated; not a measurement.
{"formula": "CdZnTe2", "space_group": "P-4m2", "property": "relaxed structure and formation energy", "method": {"name": "r²SCAN+rVV10", "program": "dft", "known_error": "On compounds with a large volume per atom in our tests, it missed measured formation enthalpies by 0.06 eV per atom and volumes by 1.7% on average. Its competing phases and elements may have used one too. Put on one zero, their energies agreed within 0.13 meV per atom in nine of ten, but about one magnetic run in fifty ended in another state."}, "notes": ["A learned potential took the relaxation's first steps, and DFT finished it. No distortion of lower symmetry was looked for, except any that an order of spins or orbitals brings, so the crystal may be unstable against one.", "The values with spin–orbit coupling rest on a further run, with no atom moved. All the others leave it out.", "The hull is built from a list of measured and predicted phases of these elements, in the same method. Most of those were relaxed by a learned potential and then loosely by DFT, which in a few left the potential's cell as it was.", "The formation energy is relative to hcp Cd, hcp Zn and trigonal Te.", "The gap in r²SCAN+rVV10 is typically 20 to 30% too narrow, by our tests.", "With spin–orbit coupling a gap in r²SCAN+rVV10 is usually too narrow, so it needn't be nearer the real one than the gap without."], "values": {"formation_energy_eV_per_atom": -0.513, "energy_above_hull_meV_per_atom": 12, "cohesive_energy_eV_per_atom": 2.52, "band_gap_eV": 1.38, "gap_is_direct": true, "least_direct_gap_eV": 1.38, "density_g_per_cm3": 5.76, "volume_Å3_per_atom": 31.22, "magnetic_order": "none", "formation_energy_with_spin_orbit_eV_per_atom": -0.505, "band_gap_with_spin_orbit_eV": 1.11, "least_direct_gap_with_spin_orbit_eV": 1.11, "dimensions_of_bonding": 3, "is_polar": false, "nearest_neighbours_Å": {"Zn–Te": 2.65, "Cd–Te": 2.8}, "neighbours": {"Cd": "4 Te at 2.80 Å [CdTe₄ tetrahedron, angles 105 to 112°]", "Zn": "4 Te at 2.65 Å [ZnTe₄ tetrahedron]", "Te": "2 Zn at 2.65 Å and 2 Cd at 2.80 Å"}, "lowest_mixture_of_other_formulas": [{"formula": "CdTe", "space_group": "F-43m", "share_of_atoms": 0.5, "formation_energy_eV_per_atom": -0.517, "structure_is_from": "the Materials Project"}, {"formula": "ZnTe", "space_group": "F-43m", "share_of_atoms": 0.5, "formation_energy_eV_per_atom": -0.534, "structure_is_from": "the Materials Project"}], "energy_above_that_mixture_meV_per_atom": 12}, "structure": {"cell": {"a": 4.436, "c": 6.346}, "sites": [["Cd", "1a", 0, 0, 0], ["Zn", "1c", 0.5, 0.5, 0.5], ["Te", "2g", 0, 0.5, 0.2705]], "relaxed_in": "r²SCAN+rVV10", "before_relaxation": {"source": "a calculated one from the Open Quantum Materials Database", "space_group": "P-4m2", "cell": {"a": 4.517, "c": 6.413}, "sites": [["Cd", "1a", 0, 0, 0], ["Zn", "1c", 0.5, 0.5, 0.5], ["Te", "2g", 0, 0.5, 0.2696]]}}, "notes_on_the_results": {"notes": ["Another structure of this formula, one from the Materials Project in space group I-42d, lies 8 meV per atom below the crystal. That structure has a formation energy of −0.522 eV per atom and 31.2 Å³ per atom, and is listed with 8 atoms in its primitive cell. On its own mesh of k-points, that structure's gap is 1.4 eV in r²SCAN+rVV10.", "The relaxed crystal is itself among the listed phases, one built by analogy.", "No moments survive from a start with parallel spins.", "The band gap is direct, at Γ."]}, "run_times": {"relaxation_and_ground_state": ["The learned potential PET-MAD, first guess at the structure, which DFT may not use (4 atoms): 14 s on 4 vCPUs (AMD EPYC).", "r²SCAN+rVV10 single point, 3 runs (4 atoms): from 4 s (75 k-points) to 7 s (294 k-points) on 4 vCPUs (AMD EPYC), summing to 18 s.", "r²SCAN+rVV10 relaxation (4 atoms, 72 k-points, 5 steps): 9 s on 4 vCPUs (AMD EPYC).", "r²SCAN+rVV10 single point with band energies, 2 runs (4 atoms, 72 k-points): 6 s (bands at 13 k-points) and 8 s (bands at 66 k-points) on 4 vCPUs (AMD EPYC).", "r²SCAN+rVV10+SOC single point with band energies (4 atoms, 75 k-points, bands at 10 k-points): 8 s on 4 vCPUs (AMD EPYC).", "r²SCAN+rVV10+SOC single point with band energies (4 atoms, 75 k-points, with a search for the band edges over many further k-points): 6 s on 16 vCPUs (AMD EPYC).", "Together these used 5.8 vCPU-minutes."]}}